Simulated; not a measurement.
{"formula": "MnF2", "space_group": "Pbcn", "property": "infrared spectrum", "method": {"name": "r²SCAN+U (U = 1.7 eV on Mn), from the harmonic vibrations at Γ and the Born charges, with those charges from Berry phases, and with the electronic permittivity in HSE06", "program": "dft", "known_error": "In our tests of r²SCAN on 200 measured infrared and Raman lines of 41 crystals, half of the frequencies were within 1.6% and nine in ten within 7%, soft ones worst, but no intensity was compared with a measurement; none of those tests was on a magnet."}, "notes": ["In our tests HSE06's electronic permittivity was 5% below the measured one in MnO, and 7 to 25% below PBEsol+U's in four oxides.", "By symmetry, the optical modes are 4Ag + 5B1g + 4B2g + 5B3g, seen in Raman spectra alone; 4B1u + 3B2u + 4B3u, seen in infrared spectra alone; and 4Au, seen in neither.", "Only a few kinds of bond are examined in naming a mode's motion, so it may also stretch others.", "The magnetic order has less symmetry than the atoms, and the modes are averaged over its domains, so any splitting that it causes is left out.", "The lines are at their harmonic, transverse frequencies. Stability away from Γ wasn't calculated. Intensities are areas, averaged over directions and for a mole of the formula as it's written. A relative one has the largest as 100, and is null where symmetry forbids the line. Brackets give the direction of the field that is absorbed. Only the main shares of the kinetic energy are given.", "The remaining notes are on the crystal's structure and ground state.", "In our tests on five chlorides and bromides, the gap in r²SCAN with a U was up to 1.5 eV too narrow. We have tested no fluoride, whose gap may be several eV too narrow.", "r²SCAN+U can choose the wrong magnetic order, or give one to a crystal that really has none."], "caution": "Some of these results are doubtful; see the notes after them.", "values": {"infrared_active_lines": 11, "strongest_line_cm-1": 316, "its_intensity_km_per_mol": 175, "total_intensity_km_per_mol": 751, "highest_polar_longitudinal_frequency_cm-1": 508, "lines": [{"frequency_cm-1": 88, "symmetry": "B1u (∥ c)", "relative_intensity": 9, "raman_active": false, "kinetic_energy": "F 88%"}, {"frequency_cm-1": 97, "symmetry": "B3g", "relative_intensity": null, "raman_active": true, "kinetic_energy": "F 89%"}, {"frequency_cm-1": 107, "symmetry": "Ag", "relative_intensity": null, "raman_active": true, "kinetic_energy": "Mn 62%, F 38%"}, {"frequency_cm-1": 129, "symmetry": "B3u (∥ a)", "relative_intensity": 22, "raman_active": false, "kinetic_energy": "F 75%, Mn 25%"}, {"frequency_cm-1": 139, "symmetry": "B3g", "relative_intensity": null, "raman_active": true, "kinetic_energy": "Mn 81%, F 19%"}, {"frequency_cm-1": 148, "symmetry": "B1g", "relative_intensity": null, "raman_active": true, "kinetic_energy": "Mn 84%, F 16%"}, {"frequency_cm-1": 167, "symmetry": "Ag", "relative_intensity": null, "raman_active": true, "kinetic_energy": "F 77%, Mn 23%"}, {"frequency_cm-1": 167, "symmetry": "B1g", "relative_intensity": null, "raman_active": true, "kinetic_energy": "Mn 80%, F 20%"}, {"frequency_cm-1": 168, "symmetry": "B2u (∥ b)", "relative_intensity": 34, "raman_active": false, "kinetic_energy": "F 82%, Mn 18%"}, {"frequency_cm-1": 168, "symmetry": "B3u (∥ a)", "relative_intensity": 7, "raman_active": false, "kinetic_energy": "Mn 71%, F 29%"}, {"frequency_cm-1": 172, "symmetry": "Au", "relative_intensity": null, "raman_active": false, "kinetic_energy": "F 82%, Mn 18%"}, {"frequency_cm-1": 178, "symmetry": "B1g", "relative_intensity": null, "raman_active": true, "kinetic_energy": "F 98%"}, {"frequency_cm-1": 194, "symmetry": "B2g", "relative_intensity": null, "raman_active": true, "kinetic_energy": "F 77%, Mn 23%"}, {"frequency_cm-1": 197, "symmetry": "Au", "relative_intensity": null, "raman_active": false, "kinetic_energy": "Mn 66%, F 34%"}, {"frequency_cm-1": 230, "symmetry": "Ag", "relative_intensity": null, "raman_active": true, "kinetic_energy": "F 97%", "motion": "stretches Mn–F"}, {"frequency_cm-1": 234, "symmetry": "B1u (∥ c)", "relative_intensity": 41, "raman_active": false, "kinetic_energy": "F 83%, Mn 17%", "motion": "stretches Mn–F"}, {"frequency_cm-1": 256, "symmetry": "B2g", "relative_intensity": null, "raman_active": true, "kinetic_energy": "F 72%, Mn 28%", "motion": "stretches Mn–F"}, {"frequency_cm-1": 266, "symmetry": "B3g", "relative_intensity": null, "raman_active": true, "kinetic_energy": "F 98%", "motion": "stretches Mn–F"}, {"frequency_cm-1": 281, "symmetry": "B1u (∥ c)", "relative_intensity": 1, "raman_active": false, "kinetic_energy": "Mn 90%"}, {"frequency_cm-1": 289, "symmetry": "B2g", "relative_intensity": null, "raman_active": true, "kinetic_energy": "F 54%, Mn 46%"}, {"frequency_cm-1": 296, "symmetry": "B1g", "relative_intensity": null, "raman_active": true, "kinetic_energy": "F 79%, Mn 21%", "motion": "stretches Mn–F"}, {"frequency_cm-1": 299, "symmetry": "B3g", "relative_intensity": null, "raman_active": true, "kinetic_energy": "Mn 94%"}, {"frequency_cm-1": 302, "symmetry": "B3u (∥ a)", "relative_intensity": 15, "raman_active": false, "kinetic_energy": "F 75%, Mn 25%", "motion": "stretches Mn–F"}, {"frequency_cm-1": 316, "symmetry": "B2u (∥ b)", "relative_intensity": 100, "raman_active": false, "kinetic_energy": "F 78%, Mn 22%", "motion": "stretches Mn–F"}, {"frequency_cm-1": 323, "symmetry": "Au", "relative_intensity": null, "raman_active": false, "kinetic_energy": "F 86%", "motion": "stretches Mn–F"}, {"frequency_cm-1": 330, "symmetry": "B1u (∥ c)", "relative_intensity": 96, "raman_active": false, "kinetic_energy": "F 78%, Mn 22%", "motion": "stretches Mn–F"}, {"frequency_cm-1": 367, "symmetry": "B3u (∥ a)", "relative_intensity": 98, "raman_active": false, "kinetic_energy": "F 80%, Mn 20%", "motion": "stretches Mn–F"}, {"frequency_cm-1": 385, "symmetry": "B3g", "relative_intensity": null, "raman_active": true, "kinetic_energy": "F 88%", "motion": "stretches Mn–F"}, {"frequency_cm-1": 391, "symmetry": "Ag", "relative_intensity": null, "raman_active": true, "kinetic_energy": "F 88%", "motion": "stretches Mn–F"}, {"frequency_cm-1": 397, "symmetry": "Au", "relative_intensity": null, "raman_active": false, "kinetic_energy": "F 98%", "motion": "stretches Mn–F"}, {"frequency_cm-1": 406, "symmetry": "B2u (∥ b)", "relative_intensity": 6, "raman_active": false, "kinetic_energy": "F 99%", "motion": "stretches Mn–F"}, {"frequency_cm-1": 417, "symmetry": "B1g", "relative_intensity": null, "raman_active": true, "kinetic_energy": "F 87%", "motion": "stretches Mn–F"}, {"frequency_cm-1": 472, "symmetry": "B2g", "relative_intensity": null, "raman_active": true, "kinetic_energy": "F 98%", "motion": "stretches Mn–F"}]}, "structure": {"cell": {"a": 4.956, "b": 5.817, "c": 5.365}, "sites": [["Mn", "4c", 0, 0.1708, 0.25], ["F", "8d", 0.2285, 0.1059, 0.5789]], "relaxed_in": "r²SCAN+U (U = 1.7 eV on Mn)", "starting_structure": "a calculated one from the Materials Project"}, "ground_state": {"method": "r²SCAN+U", "program": "dft", "energy_above_hull_meV_per_atom": 0, "magnetic_order": "antiferromagnetic"}, "notes_on_the_results": {"notes": ["The second strongest line, at 367 cm⁻¹, is 98% as strong as the strongest, so a small error could make them change places.", "The Born charges, as means over directions and each element's atoms, are 2.34 for Mn and −1.17 for F. A line's dipole needn't follow from the mean Born charges, since their principal values run from −1.56 to −0.73 for F.", "The remaining notes are on the crystal's structure and ground state.", "The crystal's relaxation began in space group P-42m with 12 atoms in the primitive cell, and didn't keep that symmetry.", "The pattern of the opposed spins is in doubt, since the order that was lowest in rougher runs seems to lack a change of structure by which the ground state gained. In rougher runs, whose k-points may differ, another magnetic order lies only 2.5 meV per Mn below the one that is given, and has a gap in r²SCAN+U that is about 0.4 eV wider.", "Against the structure on which the magnetic orders were first compared, the lowest one's relaxation strains the crystal by up to 4.2% and shifts atoms by up to 0.80 Å."]}, "run_times": {"this_property": ["r²SCAN+U finite-difference Γ-point phonons with their ground state (12 atoms, 60 k-points, spin-polarised): 4.8 min on 16 vCPUs (AMD EPYC).", "r²SCAN+U single point with Berry-phase polarisation (12 atoms, 100 k-points, spin-polarised): 75 s on 4 vCPUs (AMD EPYC).", "r²SCAN+U single point with Berry-phase polarisation, 18 runs (12 atoms, 100 k-points, spin-polarised): 28 to 45 s each on 16 vCPUs (AMD EPYC), summing to 11 min.", "HSE06 single point (12 atoms, 3×3×3 k-mesh, spin-polarised): 22 s on 16 vCPUs (AMD EPYC).", "HSE06 DFPT permittivity and Born charges with their ground state (12 atoms, 3×3×3 k-mesh, spin-polarised): 6.5 min on 16 vCPUs (AMD EPYC).", "Together these used 6.1 vCPU-hours."]}}